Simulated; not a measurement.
{"formula": "LiCoO2", "space_group": "R-3m", "property": "the optical frequencies, with the atoms that move in each", "method": {"name": "lattice dynamics at Γ, starting from the crystal as relaxed in r²SCAN+D3", "program": "our DFT code", "run_in": "r²SCAN+D3", "as_run": ["Our DFT code calculated the vibrations at Γ by perturbation theory in r²SCAN+D3, for the relaxed crystal."], "in_general": "The harmonic frequencies at the zone centre of the primitive cell are calculated in the ground state's own method and magnetic order, for a metal or an insulator. They leave out the longitudinal shift, anharmonicity and the rest of the zone, so they can't show that a crystal is stable. Against 15 or more crystals' measurements, r²SCAN's and HSE06's highest frequency was typically 2 or 3% off, more if soft. Our DFT code gives the force constants, or VASP the forces on displaced atoms, from which our own scripts take them. The scripts impose the crystal's symmetry and the acoustic sum rule, and find the modes."}, "notes": ["Our DFT code calculated the vibrations at Γ by perturbation theory in r²SCAN+D3, for the relaxed crystal."], "structure": {"cell": {"a": 2.799, "c": 13.841}, "sites": [["Li", "3a", 0, 0, 0], ["Co", "3b", 0, 0, 0.5], ["O", "6c", 0, 0, 0.2401]], "relaxed_in": "r²SCAN+D3", "starting_structure": "a measured one from the Crystallography Open Database"}, "values": {"lowest_optical_vibration_at_Γ_in_cm⁻¹": 263, "highest_vibration_at_Γ_without_the_longitudinal_shift_in_cm⁻¹": 616}, "notes_on_the_results": {"notes": ["Optical vibrations at Γ in cm⁻¹, each with the element that has the largest share of its kinetic energy: 263 (×2, 93% Li), 423 (87% Li), 503 (×2, 100% O), 559 (×2, 66% O), 592 (54% O), 616 (100% O). In a polar crystal these are the transverse frequencies.", "Each element's frequency in cm⁻¹, if one of its atoms moved in every primitive cell, all in step, with the other atoms held, as a root mean square over sites and directions: Li 320, Co 346 and O 502. That leaves out the forces between an atom and its own copies, the nearest 2.8 Å away, so an atom that moved alone could be far faster. The root mean square of all the frequencies at Γ, with the three acoustic ones as zero, is 426 cm⁻¹."]}, "run_times": {"this_calculation": ["Our DFT code, r²SCAN+D3 DFPT Γ-point phonons with their ground state (4 atoms, 500 k-points): 37 s on 4 vCPUs (Intel Xeon)."]}}